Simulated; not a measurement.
{"formula": "SrPd2As2", "space_group": "I4/mmm", "property": "relaxed structure and formation energy", "method": {"name": "r²SCAN", "program": "dft", "known_error": "On compounds other than oxides and halides in our tests, it missed measured formation enthalpies by 0.06 eV per atom and volumes by 1.6% on average."}, "notes": ["A learned potential took the relaxation's first steps, and DFT finished it. No distortion of lower symmetry was looked for, except any that an order of spins or orbitals brings, so the crystal may be unstable against one.", "The hull is built from a list of measured and predicted phases of these elements, in the same method. Most of those were relaxed by a learned potential and then loosely by DFT, which in a few left the potential's cell as it was.", "In our tests the cohesive energies of 22 transition metals missed by 0.4 eV per atom on average, and a compound carries its elements' errors in proportion.", "The states at the Fermi level are averaged over about 0.1 eV.", "The relaxed crystal is itself among the listed phases, one from the Materials Project."], "values": {"formation_energy_eV_per_atom": -0.839, "energy_above_hull_meV_per_atom": 1, "cohesive_energy_eV_per_atom": 3.99, "band_gap_eV": 0.0, "states_at_fermi_level_per_eV_per_atom": 0.37, "unenhanced_sommerfeld_coefficient_mJ_per_K2_per_mol_of_atoms": 0.87, "density_g_per_cm3": 7.52, "volume_Å3_per_atom": 19.88, "magnetic_order": "none", "dimensions_of_bonding": 3, "is_polar": false, "nearest_neighbours_Å": {"As–As": 2.54, "Pd–As": 2.55, "Sr–As": 3.36}, "neighbours": {"Sr": "8 As at 3.36 Å [2 more As at 3.88 Å]", "Pd": "4 As at 2.55 Å and 4 Pd at 3.11 Å [PdAs₄ tetrahedron, angles 105 to 119°]", "As": "1 As at 2.54 Å, 4 Pd at 2.55 Å and 4 Sr at 3.36 Å"}, "shortest_distances_of_other_pairs_Å": {"Sr–Pd": 3.38}, "lowest_mixture_of_other_formulas": [{"formula": "Sr2Pd3As3", "space_group": "Immm", "share_of_atoms": 0.582, "formation_energy_eV_per_atom": -0.951, "structure_is_by_analogy": true}, {"formula": "SrPd3As2", "space_group": "C2/m", "share_of_atoms": 0.218, "formation_energy_eV_per_atom": -0.784, "structure_is_from": "Alexandria"}, {"formula": "SrPd4As6", "space_group": "C2/c", "share_of_atoms": 0.2, "formation_energy_eV_per_atom": -0.581, "structure_is_by_analogy": true}], "energy_above_that_mixture_meV_per_atom": 1}, "measured": ["The measured Debye temperature is 298 K, from the heat capacity's T³ term, on a single crystal (Anand et al., arXiv:1304.7148, 2013).", "The measured heat capacity is about 24.8 J/(K·mol of atoms), at 300 K, by calorimetry (Anand et al., arXiv:1304.7148, 2013).", "The measured electron–phonon coupling is 0.443, by McMillan's formula from the critical temperature, on a single crystal (Anand et al., arXiv:1304.7148, 2013).", "The measured superconducting critical temperature is 0.92 K, from the jump in heat capacity, on a single crystal (Anand et al., arXiv:1304.7148, 2013).", "The measured Sommerfeld coefficient is 6.43 mJ/K² per mole of formula units, at low temperatures, from the normal-state heat capacity, on a single crystal (Anand et al., arXiv:1304.7148, 2013).", "Measured: Sommerfeld coefficient 1.29 mJ/(K² mol of atoms) (at low temperatures, from the normal-state heat capacity, on a single crystal).", "Measured: band gap 0 eV (ThCr2Si2 type, collapsed tetragonal, a metal, no gap)."], "structure": {"cell": {"a": 4.395, "c": 10.291}, "sites": [["Sr", "2a", 0, 0, 0], ["Pd", "4d", 0, 0.5, 0.25], ["As", "4e", 0, 0, 0.3766]], "relaxed_in": "r²SCAN", "before_relaxation": {"source": "a calculated one from the Materials Project", "space_group": "I4/mmm", "cell": {"a": 4.398, "c": 10.309}, "sites": [["Sr", "2a", 0, 0, 0], ["Pd", "4d", 0, 0.5, 0.25], ["As", "4e", 0, 0, 0.3762]]}}, "notes_on_the_results": {"notes": ["The formation energy is relative to fcc Sr (ferromagnetic in r²SCAN, unlike the real metal; the moments lower it by about 8 meV per atom), fcc Pd (ferromagnetic in r²SCAN, unlike the real metal; the moments lower it by about 10 meV per atom) and black As (not its usual form).", "Another structure of this formula, in space group I4/mmm too, lies 2 meV per atom above the crystal, which counts as a tie, and has nearly the same volume.", "No lower state came from starting with parallel spins."]}, "run_times": {"relaxation_and_ground_state": ["r²SCAN single point, 5 runs (5 atoms): from 6 s (400 k-points, light settings) to 30 s (400 k-points, spin-polarised, light settings) on 4 vCPUs, summing to 73 s.", "r²SCAN relaxation (5 atoms, 400 k-points, 3 steps): 21 s on 4 vCPUs (Intel Xeon).", "r²SCAN single point with band energies (5 atoms, 512 k-points, bands at 199 k-points): 21 s on 4 vCPUs (Intel Xeon).", "Together these used 7.7 vCPU-minutes."]}}